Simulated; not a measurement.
{"formula": "C22H28MnN6O10S2", "space_group": "P-1", "property": "band gap", "method": {"name": "HSE06, without phonons or spin–orbit coupling", "program": "dft", "known_error": "In our tests on eight chalcogenides of divalent manganese, HSE06 missed the measured gap by 0.3 eV on average, and was about 1 eV too narrow in the one oxide."}, "notes": ["The least direct gap is taken within one spin.", "Excitations within a partly filled d shell can absorb light far below this gap.", "Coordinates of k are in the reciprocal axes of the conventional cell.", "The remaining notes are on the crystal's structure and ground state.", "r²SCAN+rVV10 can choose the wrong magnetic order, or give one to a crystal that really has none."], "caution": "The crystal's structure or ground state is in some doubt; see the notes after the results.", "structure": {"cell": {"a": 8.19, "b": 9.073, "c": 9.331, "alpha": 87.88, "beta": 77.31, "gamma": 78.54}, "sites": [["N", "2i", 0.0756, 0.7511, 0.0213], ["N", "2i", 0.2786, 0.6381, 0.387], ["N", "2i", 0.5024, 0.5604, 0.7296], ["H", "2i", 0.0107, 0.4646, 0.2522], ["H", "2i", 0.0728, 0.2257, 0.3543], ["H", "2i", 0.1053, 0.2649, 0.7898], ["H", "2i", 0.1128, 0.7165, 0.5439], ["H", "2i", 0.085, 0.908, 0.7085], ["H", "2i", 0.2319, 0.9814, 0.742], ["H", "2i", 0.267, 0.3344, 0.0797], ["H", "2i", 0.2677, 0.7452, 0.836], ["H", "2i", 0.2831, 0.065, 0.1082], ["H", "2i", 0.2712, 0.8485, 0.2937], ["H", "2i", 0.3483, 0.0036, 0.9395], ["H", "2i", 0.3976, 0.1215, 0.5425], ["H", "2i", 0.4732, 0.2327, 0.906], ["H", "2i", 0.4425, 0.7833, 0.5517], ["Mn", "1a", 0, 0, 0], ["C", "2i", 0.0058, 0.6735, 0.1355], ["C", "2i", 0.0714, 0.5239, 0.1592], ["C", "2i", 0.2145, 0.4509, 0.0607], ["C", "2i", 0.2131, 0.6805, 0.9269], ["C", "2i", 0.2881, 0.5303, 0.941], ["C", "2i", 0.3393, 0.7323, 0.2852], ["C", "2i", 0.3624, 0.4947, 0.373], ["C", "2i", 0.4243, 0.126, 0.3082], ["C", "2i", 0.4399, 0.4646, 0.83], ["C", "2i", 0.4287, 0.1989, 0.4521], ["C", "2i", 0.5184, 0.3131, 0.8264], ["O", "2i", 0.0498, 0.7592, 0.6403], ["O", "2i", 0.107, 0.9923, 0.7628], ["O", "2i", 0.2556, 0.0136, 0.0271], ["O", "2i", 0.2908, 0.155, 0.2592], ["O", "2i", 0.4425, 0.966, 0.7496], ["S", "2i", 0.278, 0.3716, 0.5054]], "relaxed_in": "r²SCAN+rVV10", "starting_structure": "a measured one from the Crystallography Open Database"}, "values": {"band_gap_eV": 2.69, "gap_type": "between opposite spins", "valence_top_at": "zone-boundary point k = (0.5, 0, 0.5)", "conduction_bottom_at": "zone-boundary point k = (0.5, 0.5, 0.5)", "least_direct_gap_eV": 2.71, "least_direct_gap_at": "zone-boundary point k = (0.5, 0.5, 0.5)"}, "ground_state": {"method": "r²SCAN+rVV10", "program": "dft", "energy_above_hull_meV_per_atom": 178, "band_gap_eV": 1.04, "magnetic_order": "ferromagnetic", "kind_of_order_is_decided_in_this_method": false}, "notes_on_the_results": {"notes": ["The valence top is in the majority spin, and the conduction bottom in the other.", "The remaining notes are on the crystal's structure and ground state.", "Its volume ends 5% smaller than in the measured structure from which it began. The calculation leaves out thermal and zero-point expansion.", "The magnetic order is undecided, since the lowest states are too close to rank with confidence. The spins lie 8.2 Å or more apart and hardly couple, so they would be paramagnetic at all but the lowest temperatures."]}, "run_times": {"this_property": ["HSE06 single point with band energies (69 atoms, 12 k-points, bands at 7 k-points, spin-polarised): 2.3 min on 32 vCPUs (Intel Xeon)."]}}